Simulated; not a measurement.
{"formula": "SnS2", "space_group": "Ibam", "property": "band gap", "method": {"name": "HSE06, without phonons or spin–orbit coupling, but for the values that name the coupling", "program": "dft", "known_error": "In our tests on 150 semiconductors to which it gave 1 to 4 eV, HSE06 missed the measured gap by 0.3 eV on average, and was up to about 1 eV too narrow in ionic ones."}, "notes": ["The change that spin–orbit coupling makes to the gap is from HSE06 made self-consistent with it."], "caution": "The crystal's structure or ground state is in some doubt; see the notes after the results.", "structure": {"cell": {"a": 6.323, "b": 8.541, "c": 6.447}, "sites": [["Sn", "4a", 0, 0, 0.25], ["S", "8j", 0.2159, 0.1381, 0]], "relaxed_in": "r²SCAN+rVV10", "starting_structure": "a calculated one from the Open Quantum Materials Database"}, "values": {"band_gap_eV": 3.03, "gap_type": "direct", "valence_top_at": "Γ", "conduction_bottom_at": "Γ", "least_direct_gap_eV": 3.03, "band_gap_with_spin_orbit_eV": 3.02, "least_direct_gap_with_spin_orbit_eV": 3.02}, "measured": ["Measured on SnS2 (P-3m1): band gap 2.17 eV.", "Measured on SnS2 (P-3m1): band gap 2.1 eV (n-type).", "Measured on SnS2 (2H): band gap 2.18 eV.", "Measured on SnS2 (CdI2 type, P-3m1): smallest direct gap 2.88 eV (single crystal, forbidden direct transitions, optical absorption).", "Measured on SnS2 (CdI2 type (C6), P-3m1): smallest direct gap 2.88 eV (direct transition, optical absorption)."], "ground_state": {"method": "r²SCAN+rVV10", "program": "dft", "energy_above_hull_meV_per_atom": 157, "band_gap_eV": 2.39, "band_gap_with_spin_orbit_eV": 2.38, "magnetic_order": "none"}, "notes_on_the_results": {"notes": ["The remaining notes are on the crystal's structure and ground state.", "The crystal's relaxation moved far from the starting structure.", "The crystal lies 157 meV per atom above another structure of this formula, a measured one (COD 7038079) in space group P-3m1."]}, "run_times": {"this_property": ["HSE06 single point with band energies (6 atoms, 4×4×4 k-mesh, bands at 3 k-points): 13 s on 16 vCPUs (Intel Xeon).", "HSE06 single point (6 atoms, 3×3×3 k-mesh): 7 s on 16 vCPUs (Intel Xeon).", "HSE06+SOC single point (6 atoms, 3×3×3 k-mesh): 36 s on 16 vCPUs (Intel Xeon).", "Together these used 15 vCPU-minutes."]}}